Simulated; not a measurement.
{"material": "amorphous SiO₂/largely crystalline HfO₂ with an oxide layer of 75% P and 25% La", "family": "dipole layers between amorphous silica and largely crystalline hafnia", "design": {"dopant": "La", "codopant": "P", "share": 75}, "added_cations_1e14_per_cm2": {"La": 1.81, "P": 5.44}, "method": "Learned potentials made this structure. NEP89 quenched the two films, and PET-MAD relaxed them, and then, with every mass set to 25 u, melted the middle of the stack at 5000 K, held it at 3200 K for 4.5 ps, cooled it to 1400 K in 9 ps and then to 100 K, and relaxed it. r²SCAN at 500 eV (PAW, Γ point, dipole correction) then relaxed it for up to 12 steps, towards 0.12 eV/Å. Atoms tagged 0 stayed where the potentials put them, and those tagged 2 moved as one body. The undoped stacks' and crystalline oxides' values were calculated beforehand in the DFT code, with the same PAW files. A threshold shift is the vacuum step of a blank, which is the same stack with a layer of HfO₂, less this stack's. In trials with P alone, no chain of bonds joined the silica to the hafnia in 3 of 16 cells. The shift of such a cell is that of two separate faces with the oxide between them, and not of a bonded gate stack.", "check_against_measurements": "This method missed its check: for six elements, differences between mean shifts were 0.32 V off, where 0.25 was allowed and predicting no change gives 0.44. That supports a large change's direction, and not its size. The other quantities are unchecked. No measured shift was compared for P.", "limits": "There is no silicon channel, gate metal or fixed charge, and the layer was put at the interface by hand. The potentials have no explicit long-range electrostatics. PET-MAD's energies favour large dipoles more than r²SCAN's do, so it probably exaggerates differences between layers. The slab's free faces can set its gap. The melt's height is fixed by an assumed volume for each oxide, which the added thickness mostly repeats.", "note": "This is one small glass. Its step scatters from glass to glass by 0.6 to 1.2 V, depending on the layer, so only the mean of many is a prediction. A state's shares are as the DFT code divides it among the atoms, and another division would give other shares.", "zero_of_the_shifts": "The blank only adds HfO₂ to HfO₂, which should shift nothing, yet its vacuum step lies 0.26 ± 0.05 V from that of the stack with no layer, for an unknown cause. So the zero of these shifts is unsure by about that much, and those from the blank were mostly more negative than the measured ones.", "threshold_shift_of_all_cells_V": {"mean": -0.51, "standard_error": 0.103, "cells": 127, "mean_from_the_stack_with_no_layer": -0.246}, "r2SCAN": {"vacuum_step_hafnia_less_silica_eV": -0.232, "slab_gap_eV": 3.768, "highest_filled_state_shares": {"O": 0.94, "Si": 0.0, "Hf": 0.06, "P": 0.0, "La": 0.0}, "lowest_empty_state_shares": {"O": 0.17, "Si": 0.0, "Hf": 0.12, "P": 0.0, "La": 0.7}, "threshold_shift_V": -1.386, "largest_force_left_eV_per_angstrom": 0.117, "dopants": {"La": {"effective_coordination_number": 5.87, "oxygen_bond_angstrom": 2.482, "share_of_its_oxygens_on_Si": 0.15, "share_of_its_oxygens_on_Hf": 0.54}, "P": {"effective_coordination_number": 3.95, "oxygen_bond_angstrom": 1.536, "share_of_its_oxygens_on_Si": 0.21, "share_of_its_oxygens_on_Hf": 0.62}}, "Si_O_Si_bridges": 45, "oxygens_on_one_Si": 6, "O_O_bonds": 0}, "structure_from_the_learned_potentials": {"cell_angstrom": [10.5, 10.5, 31.0], "elements": "O O O O O O Si Si O Si Si O Si Si O O O Si O O O O O Si O Si O O O O O O Si O O Si Si Si O Si O O O O Si O O O Si O O Si Si Si O Si O O O Si O Si O O O Si O O O Si O O O Hf O Hf O O Hf O O O O O Hf Hf O O O O O O Hf O Hf O O O O Hf O O O O O O Hf Hf Hf Hf O O Hf O O O Hf Hf O O O Hf O O O Hf Hf Hf O Hf O O O Hf Hf O O Hf O O O O O Hf P La O O O La O O P O O P O O O O P O O P O O O P O O", "tags": "01001011010111000000111110000110010111011001010100001110001000111111111121122112221212221211211211112221111212112222212221212222212112111211211111111111111111111111111111", "positions_angstrom": [[6.141, 8.973, 7.776], [0.482, 1.283, 11.432], [9.391, 1.949, 9.535], [10.166, 5.298, 6.729], [0.568, 7.662, 10.363], [6.963, 2.756, 8.888], [8.329, 3.178, 9.666], [9.488, 8.282, 13.604], [1.742, 6.793, 5.957], [4.78, 8.812, 10.864], [8.683, 5.002, 7.336], [8.58, 0.302, 11.476], [8.664, 3.598, 12.712], [3.852, 9.59, 13.527], [5.403, 3.307, 6.93], [3.148, 7.397, 8.134], [1.824, 9.548, 8.458], [3.17, 6.574, 6.73], [3.683, 3.306, 8.908], [4.172, 9.455, 9.525], [6.126, 9.623, 11.278], [0.038, 1.618, 15.469], [8.365, 8.274, 10.722], [3.201, 3.646, 10.411], [5.208, 7.341, 10.437], [0.199, 6.823, 6.48], [8.494, 9.266, 7.052], [4.538, 7.1, 6.001], [6.724, 8.22, 5.48], [3.97, 2.673, 11.472], [3.628, 4.265, 15.87], [7.877, 6.436, 7.114], [0.592, 8.653, 9.046], [1.612, 3.48, 10.61], [10.077, 9.801, 9.529], [7.622, 9.736, 10.719], [9.839, 7.939, 11.372], [6.565, 8.425, 14.29], [7.638, 0.006, 9.29], [6.401, 5.539, 13.075], [5.418, 9.499, 13.999], [3.407, 5.007, 6.981], [8.854, 4.558, 8.909], [10.238, 3.785, 12.404], [5.357, 8.448, 6.418], [0.975, 5.934, 15.726], [4.016, 9.436, 6.76], [3.558, 0.6, 13.057], [8.147, 7.855, 6.27], [7.968, 3.675, 6.65], [6.979, 1.038, 6.942], [7.304, 10.127, 7.763], [3.508, 2.174, 12.946], [5.054, 5.772, 10.364], [8.01, 3.295, 11.26], [4.506, 4.257, 7.897], [0.11, 7.644, 7.882], [5.345, 5.358, 8.81], [6.418, 7.125, 13.34], [3.329, 9.028, 8.209], [9.567, 7.525, 5.502], [6.842, 2.643, 7.278], [7.806, 4.795, 13.368], [8.928, 6.287, 15.84], [3.77, 8.752, 12.12], [9.816, 0.687, 10.461], [3.578, 5.198, 10.712], [10.422, 8.082, 14.922], [6.021, 5.204, 11.542], [0.909, 2.789, 11.898], [9.456, 6.932, 12.635], [1.978, 2.704, 13.128], [10.326, 3.572, 25.518], [1.059, 6.593, 18.847], [8.192, 5.691, 19.533], [10.324, 10.263, 23.993], [5.075, 9.144, 23.705], [6.848, 5.505, 21.787], [6.91, 9.603, 20.006], [5.074, 6.422, 23.506], [5.075, 3.893, 23.696], [6.822, 3.573, 25.515], [3.186, 10.32, 21.966], [8.574, 9.148, 23.7], [4.828, 1.058, 21.401], [6.824, 5.011, 23.986], [10.327, 6.379, 25.458], [10.322, 1.129, 25.47], [2.558, 1.57, 16.244], [1.574, 9.143, 23.701], [1.776, 9.904, 20.045], [3.455, 5.052, 21.788], [1.574, 7.67, 25.09], [4.833, 8.012, 17.704], [1.444, 8.64, 21.512], [8.575, 3.898, 23.704], [6.634, 6.219, 17.357], [5.109, 5.25, 19.802], [7.394, 0.705, 18.831], [8.372, 5.115, 17.503], [5.082, 1.172, 23.509], [8.574, 6.425, 23.503], [3.321, 8.819, 25.52], [6.572, 0.048, 21.788], [3.056, 7.577, 20.79], [2.304, 5.032, 18.901], [4.858, 6.525, 21.365], [1.574, 2.424, 25.094], [1.378, 1.184, 21.373], [5.074, 7.672, 25.092], [8.548, 3.133, 20.707], [4.982, 1.214, 16.996], [10.327, 5.009, 23.986], [3.325, 6.376, 25.462], [1.579, 6.42, 23.504], [10.323, 8.82, 25.517], [3.324, 10.257, 23.992], [6.832, 1.825, 17.381], [6.824, 6.379, 25.461], [6.825, 8.821, 25.518], [8.576, 1.177, 23.509], [3.534, 3.932, 20.1], [1.576, 3.89, 23.7], [0.113, 10.121, 21.922], [3.326, 3.57, 25.517], [3.325, 5.009, 23.987], [8.574, 7.675, 25.088], [5.076, 2.425, 25.091], [3.327, 1.128, 25.461], [6.87, 4.14, 20.187], [1.57, 1.17, 23.512], [0.514, 2.833, 20.006], [5.462, 8.105, 20.326], [6.825, 10.263, 23.994], [8.743, 6.583, 21.253], [7.259, 3.574, 18.262], [4.922, 10.488, 19.727], [8.575, 2.425, 25.095], [2.252, 7.987, 18.122], [5.426, 2.799, 20.516], [6.829, 1.13, 25.469], [8.169, 8.344, 20.933], [9.127, 3.525, 16.184], [3.717, 8.874, 19.26], [10.324, 6.874, 15.982], [1.518, 9.672, 16.345], [8.083, 8.945, 14.008], [3.094, 10.46, 17.916], [3.047, 2.29, 21.202], [1.473, 3.783, 16.777], [7.238, 8.524, 18.188], [0.212, 7.264, 20.598], [10.016, 3.328, 21.098], [10.308, 5.18, 18.03], [10.453, 7.692, 17.281], [6.28, 7.707, 17.348], [10.293, 9.123, 12.465], [3.304, 2.519, 18.39], [2.836, 9.152, 14.673], [6.064, 3.43, 15.901], [9.151, 2.2, 15.371], [8.663, 2.433, 13.887], [4.507, 2.726, 14.091], [4.866, 3.869, 15.109], [10.156, 4.814, 21.595], [8.095, 1.238, 15.956], [10.427, 2.41, 22.235], [3.523, 1.351, 17.414], [6.478, 8.127, 15.86], [5.266, 5.049, 14.148]]}, "structure_after_r2SCAN": {"cell_angstrom": [10.5, 10.5, 31.0], "elements": "O O O O O O Si Si O Si Si O Si Si O O O Si O O O O O Si O Si O O O O O O Si O O Si Si Si O Si O O O O Si O O O Si O O Si Si Si O Si O O O Si O Si O O O Si O O O Si O O O Hf O Hf O O Hf O O O O O Hf Hf O O O O O O Hf O Hf O O O O Hf O O O O O O Hf Hf Hf Hf O O Hf O O O Hf Hf O O O Hf O O O Hf Hf Hf O Hf O O O Hf Hf O O Hf O O O O O Hf P La O O O La O O P O O P O O O O P O O P O O O P O O", "tags": "01001011010111000000111110000110010111011001010100001110001000111111111121122112221212221211211211112221111212112222212221212222212112111211211111111111111111111111111111", "positions_angstrom": [[6.141, 8.973, 7.776], [0.532, 1.224, 11.391], [9.391, 1.949, 9.535], [10.166, 5.298, 6.729], [0.57, 7.65, 10.346], [6.963, 2.756, 8.888], [8.335, 3.173, 9.669], [9.522, 8.075, 13.606], [1.742, 6.793, 5.957], [4.825, 8.762, 10.833], [8.683, 5.002, 7.336], [8.609, 0.28, 11.474], [8.703, 3.462, 12.739], [3.938, 9.424, 13.496], [5.403, 3.307, 6.93], [3.148, 7.397, 8.134], [1.824, 9.548, 8.458], [3.17, 6.574, 6.73], [3.683, 3.306, 8.908], [4.172, 9.455, 9.525], [6.141, 9.612, 11.258], [0.059, 1.386, 15.338], [8.374, 8.264, 10.689], [3.253, 3.604, 10.441], [5.303, 7.316, 10.369], [0.199, 6.823, 6.48], [8.494, 9.266, 7.052], [4.538, 7.1, 6.001], [6.724, 8.22, 5.48], [4.029, 2.575, 11.44], [3.702, 3.959, 15.821], [7.877, 6.436, 7.114], [0.592, 8.653, 9.046], [1.669, 3.458, 10.689], [10.077, 9.801, 9.529], [7.64, 9.729, 10.717], [9.829, 7.89, 11.353], [6.615, 8.256, 14.331], [7.638, 0.006, 9.29], [6.456, 5.396, 13.086], [5.497, 9.353, 14.002], [3.407, 5.007, 6.981], [8.854, 4.558, 8.909], [10.295, 3.638, 12.505], [5.357, 8.448, 6.418], [1.001, 5.589, 15.64], [4.016, 9.436, 6.76], [3.652, 0.417, 12.95], [8.147, 7.855, 6.27], [7.968, 3.675, 6.65], [6.979, 1.038, 6.942], [7.304, 10.127, 7.763], [3.602, 1.995, 12.902], [5.117, 5.745, 10.381], [8.063, 3.254, 11.264], [4.506, 4.257, 7.897], [0.11, 7.644, 7.882], [5.345, 5.358, 8.81], [6.45, 6.973, 13.371], [3.329, 9.028, 8.209], [9.567, 7.525, 5.502], [6.842, 2.643, 7.278], [7.86, 4.662, 13.398], [8.956, 5.995, 15.794], [3.851, 8.573, 12.098], [9.828, 0.681, 10.451], [3.658, 5.147, 10.763], [10.491, 7.751, 14.866], [6.11, 5.153, 11.52], [0.981, 2.692, 11.944], [9.444, 6.802, 12.54], [2.076, 2.524, 13.138], [10.312, 3.202, 25.476], [1.097, 6.247, 18.812], [8.178, 5.339, 19.481], [10.31, 9.892, 23.95], [5.061, 8.774, 23.663], [6.844, 5.145, 21.74], [6.942, 9.256, 19.994], [5.06, 6.052, 23.464], [5.061, 3.522, 23.654], [6.809, 3.203, 25.473], [3.18, 9.945, 21.912], [8.56, 8.778, 23.658], [4.817, 0.694, 21.365], [6.81, 4.641, 23.944], [10.313, 6.008, 25.416], [10.308, 0.759, 25.427], [2.571, 1.218, 16.213], [1.56, 8.772, 23.659], [1.783, 9.529, 19.987], [3.453, 4.688, 21.741], [1.56, 7.3, 25.047], [4.887, 7.697, 17.712], [1.447, 8.282, 21.471], [8.562, 3.527, 23.662], [6.644, 5.893, 17.253], [5.101, 4.899, 19.754], [7.427, 0.334, 18.749], [8.374, 4.788, 17.455], [5.068, 0.801, 23.466], [8.561, 6.055, 23.461], [3.308, 8.448, 25.478], [6.574, -0.306, 21.754], [3.057, 7.204, 20.747], [2.3, 4.657, 18.853], [4.859, 6.162, 21.326], [1.561, 2.053, 25.052], [1.36, 0.83, 21.33], [5.06, 7.302, 25.05], [8.506, 2.764, 20.72], [5.01, 0.945, 16.947], [10.313, 4.639, 23.944], [3.311, 6.006, 25.42], [1.565, 6.05, 23.462], [10.309, 8.45, 25.474], [3.31, 9.887, 23.949], [6.883, 1.486, 17.332], [6.81, 6.009, 25.418], [6.811, 8.451, 25.476], [8.562, 0.807, 23.466], [3.542, 3.57, 20.067], [1.562, 3.52, 23.658], [0.12, 9.755, 21.872], [3.312, 3.2, 25.475], [3.312, 4.638, 23.945], [8.56, 7.305, 25.046], [5.062, 2.055, 25.048], [3.313, 0.758, 25.419], [6.857, 3.785, 20.142], [1.557, 0.8, 23.469], [0.445, 2.428, 19.968], [5.472, 7.772, 20.335], [6.811, 9.893, 23.951], [8.74, 6.216, 21.213], [7.302, 3.214, 18.234], [4.962, 10.149, 19.685], [8.561, 2.054, 25.053], [2.316, 7.621, 18.078], [5.42, 2.432, 20.466], [6.815, 0.76, 25.427], [8.196, 7.986, 20.913], [9.137, 3.237, 16.135], [3.745, 8.538, 19.258], [10.364, 6.534, 15.927], [1.596, 9.275, 16.336], [8.145, 8.748, 14.076], [3.163, 10.117, 17.881], [3.036, 1.926, 21.162], [1.52, 3.453, 16.725], [7.315, 8.117, 18.217], [0.219, 6.898, 20.54], [9.981, 2.945, 21.081], [10.32, 4.875, 17.963], [10.533, 7.356, 17.219], [6.326, 7.387, 17.338], [10.283, 9.01, 12.505], [3.301, 2.172, 18.354], [2.922, 8.955, 14.62], [6.162, 3.192, 15.858], [9.162, 1.937, 15.293], [8.632, 2.229, 13.831], [4.644, 2.487, 14.03], [4.962, 3.625, 15.069], [10.146, 4.436, 21.549], [8.135, 0.938, 15.869], [10.412, 2.047, 22.225], [3.548, 1.016, 17.373], [6.512, 7.924, 15.885], [5.32, 4.834, 14.12]]}, "run_times": ["melt and quench of 2 cells with the learned potential PET-MAD, 64 runs (170 atoms): 2,454 to 5,757 s each on 4 vCPUs (AMD EPYC, Intel Xeon).", "r²SCAN relaxation, 128 runs (170 atoms): 108 to 1,222 s each on 16 vCPUs (AMD EPYC, Intel Xeon).", "HSE06 single point, 4 runs (170 atoms): 408 to 921 s each on 16 vCPUs (AMD EPYC, Intel Xeon)."]}